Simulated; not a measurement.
{"formula": "MnFe5Ni6", "space_group": "Cmmm", "property": "relaxed structure and formation energy", "method": {"name": "r²SCAN", "program": "dft", "known_error": "On magnetic metals in our tests, it missed measured formation enthalpies by 0.08 eV per atom and volumes by 2% on average. Its competing phases and elements may have used any of our builds. Put on one zero, their energies agreed within 0.13 meV per atom in nine of ten, but about one magnetic run in fifty ended in another state."}, "notes": ["A learned potential took the relaxation's first steps, and DFT finished it. No distortion of lower symmetry was looked for, except any that an order of spins or orbitals brings, so the crystal may be unstable against one.", "The hull is built from a list of measured and predicted phases of these elements, in the same method. Most of those were relaxed by a learned potential and then loosely by DFT, which in a few left the potential's cell as it was.", "In our tests the cohesive energies of 22 transition metals missed by 0.4 eV per atom on average, and a compound carries its elements' errors in proportion.", "The states at the Fermi level are averaged over about 0.1 eV.", "A label such as Fe1 counts that element's sites, in the structure's order.", "Our list of phases has no other structure of this formula, so none was compared.", "r²SCAN puts the magnetic metals Cr, Fe and Co too low in energy beside many of their compounds, so one that has been made can seem unstable, most of all where that element is among its competing phases. In our tests, the formation energies of CoSb, Co₂P, Zr₂Co, HfCo₂, FeGe, FeSi and Cr₃Si lay about 0.1 to 0.2 eV per atom above measured ones, but those of Pt's alloys with Cr or Fe (CrPt₃, FePt, FePt₃ and Fe₃Pt) lay about as far below.", "r²SCAN can give a metal moments that are too large, or that the real one lacks, and can choose the wrong order."], "structure": {"cell": {"a": 3.615, "b": 10.837, "c": 6.957}, "sites": [["Mn", "2a", 0, 0, 0], ["Fe", "2d", 0, 0, 0.5], ["Fe", "4i", 0, 0.328, 0], ["Fe", "4j", 0, 0.3342, 0.5], ["Ni", "4l", 0, 0.5, 0.2493], ["Ni", "8n", 0, 0.1675, 0.2535]], "relaxed_in": "r²SCAN", "before_relaxation": {"source": "a calculated one from the Alexandria database", "space_group": "Cmmm", "cell": {"a": 3.597, "b": 10.737, "c": 7.111}, "sites": [["Mn", "2a", 0, 0, 0], ["Fe", "2d", 0, 0, 0.5], ["Fe", "4i", 0, 0.328, 0], ["Fe", "4j", 0, 0.3337, 0.5], ["Ni", "4l", 0, 0.5, 0.2501], ["Ni", "8n", 0, 0.1672, 0.2526]]}}, "values": {"formation_energy_eV_per_atom": -0.106, "energy_above_hull_meV_per_atom": 30, "cohesive_energy_eV_per_atom": 4.65, "band_gap_eV": 0.0, "states_at_fermi_level_per_eV_per_atom": 0.68, "unenhanced_sommerfeld_coefficient_mJ_per_K2_per_mol_of_atoms": 1.59, "density_g_per_cm3": 8.36, "volume_Å3_per_atom": 11.36, "magnetic_order": "ferromagnetic", "kind_of_order_is_decided_in_this_method": true, "net_moment_μB_per_formula_unit": 22.2, "dimensions_of_bonding": 3, "is_polar": false, "nearest_neighbours_Å": {"Fe–Fe": 2.48, "Fe–Ni": 2.48, "Mn–Ni": 2.51}, "neighbours": {"Mn": "8 Ni (4 at 2.51 and 4 at 2.53 Å) and 4 Fe at 2.60 Å [cuboctahedron]", "Fe1": "8 Ni (4 at 2.50 and 4 at 2.51 Å) and 4 Fe at 2.55 Å [cuboctahedron]", "Fe2": "2 Fe at 2.48 Å, 8 Ni (2 at 2.48, 4 at 2.53 and 2 at 2.55 Å) and 2 Mn at 2.60 Å [cuboctahedron]", "Fe3": "8 Ni (6 at 2.49 and 2 at 2.50 Å) and 4 Fe (2 at 2.55 and 2 at 2.57 Å) [cuboctahedron]", "Ni1": "6 Fe (2 at 2.50, 2 at 2.51 and 2 at 2.55 Å), 2 Mn at 2.51 Å and 4 Ni at 2.56 Å [cuboctahedron]", "Ni2": "7 Fe at 2.48 to 2.53 Å, 1 Mn at 2.53 Å and 4 Ni (2 at 2.54 and 2 at 2.56 Å) [cuboctahedron]"}, "shortest_distances_of_other_pairs_Å": {"Mn–Mn": 3.62}, "lowest_mixture_of_other_formulas": [{"formula": "FeNi", "space_group": "P4/mmm", "share_of_atoms": 0.833, "formation_energy_eV_per_atom": -0.105, "structure_is_from": "the Materials Project"}, {"formula": "MnNi", "space_group": "Pm-3m", "share_of_atoms": 0.167, "formation_energy_eV_per_atom": -0.292, "structure_is_from": "the Materials Project"}], "energy_above_that_mixture_meV_per_atom": 30}, "notes_on_the_results": {"notes": ["The formation energy is relative to antiferromagnetic δ-Mn (lower in r²SCAN than its usual form), ferromagnetic bcc Fe and ferromagnetic fcc Ni.", "The relaxed crystal is itself among the listed phases, one from Alexandria."]}, "run_times": {"relaxation_and_ground_state": ["The learned potential PET-OMat, first guess at the structure, which DFT may not use (12 atoms): 6 s on 4 vCPUs (AMD EPYC).", "r²SCAN single point, 14 runs (12 atoms, spin-polarised): from 17 s (80 k-points) to 29 s (240 k-points, light settings) on 4 vCPUs (AMD EPYC), summing to 5.3 min.", "r²SCAN single point, 28 runs (spin-polarised): from 10 s (24 atoms, 120 k-points, light settings) to 71 s (48 atoms, 72 k-points, light settings) on 16 vCPUs, summing to 13 min.", "r²SCAN relaxation, 4 runs (spin-polarised, 6 steps): from 14 s (12 atoms, 288 k-points) to 93 s (24 atoms, 150 k-points) on 16 vCPUs (AMD EPYC), summing to 2.9 min.", "r²SCAN single point (24 atoms, 120 k-points, spin-polarised, light settings): 80 s on 16 vCPUs (AMD EPYC).", "r²SCAN single point with band energies (12 atoms, 750 k-points, bands at 275 k-points, spin-polarised): 41 s on 16 vCPUs (AMD EPYC).", "Together these used 5.1 vCPU-hours."]}}